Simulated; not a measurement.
{"formula": "Ca2W2N5", "space_group": "C2/m", "property": "relaxed structure and formation energy", "method": {"name": "r²SCAN", "program": "our DFT code", "known_error": "On compounds other than oxides and halides in our tests, it missed measured formation enthalpies by 0.06 eV per atom and volumes by 1.6% on average. Its competing phases and elements may have used one too. Put on one zero, their energies agreed within 0.13 meV per atom in nine of ten, but about one magnetic run in fifty ended in another state."}, "notes": ["The values with spin–orbit coupling rest on a further run, with no atom moved. All the others leave it out. In our tests on six compounds, our DFT code and VASP differed by 0.01 eV per atom on average in the coupling's effect on the formation energy.", "The hull is built from a list of measured and predicted phases of these elements, in the same method. Most of those were relaxed by a learned potential and then loosely by DFT, which in a few left the potential's cell as it was.", "In our tests the cohesive energies of 22 transition metals missed by 0.4 eV per atom on average, and a compound carries its elements' errors in proportion.", "The states at the Fermi level are averaged over about 0.1 eV.", "A label such as N1 counts that element's sites, in the structure's order.", "The formation energy is relative to fcc Ca, bcc W and N₂ molecules.", "Our list of phases has no other structure of this formula, so none was compared."], "structure": {"cell": {"a": 12.328, "b": 3.692, "c": 5.834, "beta": 99.97}, "sites": [["Ca", "4i", 0.4243, 0, 0.6902], ["W", "4i", 0.1456, 0, 0.8934], ["N", "2a", 0, 0, 0], ["N", "4i", 0.1132, 0, 0.5854], ["N", "4i", 0.3205, 0, 0.9852]], "relaxed_in": "r²SCAN", "before_relaxation": {"source": "a calculated one from the Alexandria database", "space_group": "C2/m", "cell": {"a": 12.465, "b": 3.712, "c": 5.884, "beta": 100.05}, "sites": [["Ca", "4i", 0.424, 0, 0.6902], ["W", "4i", 0.1452, 0, 0.8938], ["N", "2a", 0, 0, 0], ["N", "4i", 0.1125, 0, 0.5847], ["N", "4i", 0.3202, 0, 0.9831]]}}, "values": {"formation_energy_eV_per_atom": -0.936, "energy_above_hull_meV_per_atom": 66, "cohesive_energy_eV_per_atom": 5.83, "band_gap_eV": 0.0, "states_at_fermi_level_per_eV_per_atom": 0.15, "unenhanced_sommerfeld_coefficient_mJ_per_K2_per_mol_of_atoms": 0.36, "density_g_per_cm3": 6.58, "volume_Å3_per_atom": 14.53, "magnetic_order": "none", "formation_energy_with_spin_orbit_eV_per_atom": -0.924, "band_gap_with_spin_orbit_eV": 0.0, "states_at_fermi_level_with_spin_orbit_per_eV_per_atom": 0.15, "dimensions_of_bonding": 3, "is_polar": false, "nearest_neighbours_Å": {"W–N": 1.77, "Ca–N": 2.32}, "neighbours": {"Ca": "5 N (1 at 2.32, 2 at 2.44 and 2 at 2.64 Å) [2 more N at 3.11 Å]", "W": "5 N (1 at 1.77, 3 at 2.00 and 1 at 2.13 Å) and 2 W at 3.24 Å [WN₅ square pyramid]", "N1": "2 W at 2.00 Å (180° apart) and 4 Ca at 2.64 Å", "N2": "1 W at 1.77 Å and 2 Ca at 2.44 Å", "N3": "3 W (2 at 2.00 and 1 at 2.13 Å) and 1 Ca at 2.32 Å"}, "shortest_distances_of_other_pairs_Å": {"Ca–Ca": 3.14, "Ca–W": 3.28}, "lowest_mixture_of_other_formulas": [{"formula": "Ca3W2N6", "space_group": "I4/mmm", "share_of_atoms": 0.815, "formation_energy_eV_per_atom": -1.102, "structure_is_by_analogy": true}, {"formula": "W2N3", "space_group": "Cm", "share_of_atoms": 0.185, "formation_energy_eV_per_atom": -0.562, "structure_is_from": "the Materials Project"}], "energy_above_that_mixture_meV_per_atom": 66}, "notes_on_the_results": {"notes": ["DFT reaches this structure both by itself and after a learned potential has taken the relaxation's first steps. No distortion of lower symmetry was looked for, except any that an order of spins or orbitals brings, so the crystal may be unstable against one.", "Through its 5 N, Ca shares edges with 3 Ca and 2 W, and corners with 2 Ca (Ca–N–Ca 180°) and 5 W. Through its 5 N, W shares edges with 2 Ca and 2 W, and corners with 5 Ca and 3 W (W–N–W 135 to 180°).", "No lower state came from starting with parallel or opposed spins. The first, coarse run had moments, which died in the relaxation."]}, "run_times": {"relaxation_and_ground_state": ["The learned potential PET-MAD, first guess at the structure, which DFT may not use (9 atoms): 14 s on 4 vCPUs (AMD EPYC).", "Our DFT code, r²SCAN single point, 12 runs: from 4 s (9 atoms, 240 k-points, light settings) to 39 s (9 atoms, 240 k-points, spin-polarised, light settings) on 4 vCPUs, summing to 3.1 min.", "Our DFT code, r²SCAN single point, 2 runs (18 atoms, 120 k-points, spin-polarised, light settings): 9 to 10 s each on 16 vCPUs (AMD EPYC).", "Our DFT code, r²SCAN relaxation, 2 runs (9 atoms, 288 k-points, spin-polarised, 8 steps): 31 to 54 s each on 4 vCPUs.", "Our DFT code, r²SCAN relaxation (9 atoms, 135 k-points, 5 steps): 5 s on 16 vCPUs (Intel Xeon 6975P-C).", "Our DFT code, r²SCAN single point with band energies (9 atoms, 384 k-points, bands at 477 k-points): 13 s on 16 vCPUs (AMD EPYC).", "Our DFT code, r²SCAN single point with density of states (9 atoms, 162 k-points, 1,296-point k-mesh for the density of states): 7 s on 16 vCPUs (AMD EPYC).", "Our DFT code, r²SCAN+SOC single point with density of states (9 atoms, 162 k-points, 1,296-point k-mesh for the density of states): 27 s on 16 vCPUs (AMD EPYC).", "Together these used 38 vCPU-minutes."]}}